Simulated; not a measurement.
{"formula": "ZnPt(CN)4", "space_group": "P4_2/mcm", "property": "point defect", "of": {"defect": "Pt vacancy"}, "method": {"name": "r²SCAN supercell at one k-point, searched from several starting structures in PBEsol, corrected for its size, and set against HSE06's band edges", "program": "VASP 6.6.1, with our DFT code for the band edges and the permittivity, and pydefect 0.10.1 for the correction"}, "notes": ["Charges from +2 to −2 were calculated, in a supercell of 80 atoms whose images lie 10.7 Å apart. There, at one mean-value k-point, away from Γ, VASP relaxed 14 defect structures with PBEsol, and then, with r²SCAN, the best at each charge that the defect held. A relaxation stops, often at its first step in the second functional, once it is predicted to gain under 4 meV more in the first or 8 meV in the second, and that gain is counted. One that runs out of steps may have up to 50 meV left. The size correction (after Kumagai and Oba) uses a static permittivity of 3.2 to 3.8 by axis.", "The band edges are HSE06's, by our DFT code, 5.5 eV apart. Aligned by the mean electrostatic potential, HSE06's valence-band top lies 0.63 eV below r²SCAN's, and its conduction-band bottom 0.47 eV above r²SCAN's, whose gap is 4.43 eV with the supercell's settings. These values leave out spin–orbit coupling, which narrows the ground state's gap by 0.32 eV. Unless it is said below, a deep level stays put while those edges move, so its depth changes by that edge's shift.", "Only the nearest neighbours are listed, so longer bonds may be left out.", "The remaining notes are on the crystal's structure and ground state.", "The gap in r²SCAN is typically 20 to 30% too narrow, by our tests.", "With spin–orbit coupling a gap in r²SCAN is usually too narrow, so it needn't be nearer the real one than the gap without."], "caution": "Some of these results are doubtful; see the notes after them.", "structure": {"cell": {"a": 5.357, "c": 13.429}, "sites": [["Zn", "2b", 0, 0, 0.25], ["Pt", "2c", 0.5, 0.5, 0], ["C", "8o", 0.3154, 0.3154, 0.1033], ["N", "8o", 0.2055, 0.2055, 0.1631]], "relaxed_in": "r²SCAN", "starting_structure": "a measured one from the Crystallography Open Database"}, "values": {"stable_charges": null, "transition_levels": null, "formation_energy_with_fermi_level_at_valence_band_top_eV": null, "formation_energy_with_fermi_level_in_mid_gap_eV": null}, "ground_state": {"method": "r²SCAN", "program": "our DFT code", "energy_above_hull_meV_per_atom": 225, "magnetic_order": "none"}, "notes_on_the_results": {"notes": ["The defect's levels aren't settled, since at a charge of +2 and +1 a run didn't finish or didn't settle, and at a charge of −2 the whole cell rearranged. Started from the same rearrangement, the perfect supercell gains nothing that matters in PBEsol, so the rearrangement is the defect's own, and reaches too far for this cell.", "The study goes on without counting those runs of the defect, so none of the numbers below is settled. As the Fermi level rises through the gap, the defect's charge goes from +2 to +1, then 0, then −1. (+2/+1) lies 1.88 eV above the valence-band top and 3.64 eV below the conduction-band bottom. (+1/0) lies 3.03 eV above the valence-band top and 2.50 eV below the conduction-band bottom. (0/−1) lies 4.59 eV above the valence-band top and 0.94 eV below the conduction-band bottom.", "At a charge of −1, with one unpaired electron and 65% of the atoms' spin on one N, one C atom nearby moves 1.0 Å, and then has 1 N at 1.19 Å, while 2 other C atoms move 0.5 to 1.0 Å. At a charge of 0, one C atom nearby moves 1.0 Å, and then has 1 N at 1.17 Å, while one other C atom moves 1.0 Å. At a charge of +1, with one unpaired electron and 71% of the atoms' spin on four N, one C atom nearby moves 1.3 Å, and then has 1 N at 1.18 Å and 1 C at 1.35 Å, while 3 other C atoms move 1.2 to 1.3 Å. At a charge of +2, one C atom nearby moves 1.2 Å, and then has 1 N at 1.16 Å and 1 C at 1.37 Å, while 3 other C atoms move 1.2 Å.", "Formation energy, not settled: 4.25 eV with the Fermi level in mid-gap (−0.40 eV at the valence-band top and 3.57 eV at the conduction-band bottom), with a chemical potential, counted from the element at 0 K, of −0.67 eV for Pt, in equilibrium with elemental C, solid PtZn from the Materials Project and solid ZnCN₂ from the Materials Project. By these energies the crystal can't form from N₂ at 1000 K and 1 bar (−1.03 eV for N), so, of the growths that its competing phases allow, the one that needs the least of that gas is taken, whether or not it is the best. Under the conditions that favour it least, it costs 0.57 eV more. Where the energy is below zero, the defect would form until it had moved the Fermi level. These energies put the crystal 219 meV per atom above its competing phases of other formulas, so it is taken as level with them, which narrows the chemical potentials' range or fixes them.", "At a charge of 0 the defect can capture a hole from the valence-band top, which frees 3.03 eV. Its luminescence isn't settled, since the run at a charge of +1 with the atoms held didn't finish.", "At a charge of +2, +1 and −2 at least one starting structure didn't settle, or rearranged the whole cell, and is left out.", "These further numbers aren't settled. Another state at a charge of −2 isn't counted, since the whole cell rearranged. If it is counted, then by r²SCAN's own states, at +2, +1, 0, −1 and −2, (0/−2) lies 0.97 eV below the conduction-band bottom."], "on_the_method": {"known_error": "This sort of defect wasn't checked systematically, but donors' levels deeper than 0.1 eV were 0.4 eV from measured ones on average, and anion vacancies' 0.6 eV; formation energies were 0.5 eV off for Schottky and Frenkel pairs, nearly all in halides, and a like calculation of neutral oxygen vacancies was 0.8 eV off."}}, "run_times": {"this_property": ["Our DFT code, r²SCAN single point (20 atoms, 32 k-points): 7 s on 4 vCPUs (AMD EPYC).", "Our DFT code, HSE06 single point with band energies (20 atoms, 16 k-points, bands at 2 k-points): 55 s on 16 vCPUs (AMD EPYC).", "Our DFT code, r²SCAN single point with band energies (20 atoms, 64 k-points, bands at 4 k-points): 14 s on 4 vCPUs (AMD EPYC).", "Our DFT code, r²SCAN DFPT Γ-point phonons, permittivity and Born charges with their ground state (20 atoms, 32 k-points, further k-points of its own for the field's response): 36 s on 16 vCPUs (AMD EPYC).", "pydefect, finite-size charge corrections, 17 runs: 2 to 3 s each on 4 vCPUs, summing to 38 s.", "Its runs, timed or not, include those on the perfect crystal, and any on an element, but not those behind its hull of competing phases."]}}